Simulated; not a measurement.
{"formula": "Cd3PI2Cl", "space_group": "Pm", "property": "refractive index and optical absorption", "method": {"name": "r²SCAN+rVV10 by independent particles, moved to HSE06's gap, without excitons, local fields, phonons or spin–orbit coupling", "program": "dft", "known_error": "In our tests on 54 crystals with direct gaps over 1.2 eV, it missed the refractive index measured below the gap by 3% on average, while Abbe numbers were about a quarter too high, and absorption near the edge was often only half the measured."}, "notes": ["If p, d or f levels of I form a band edge, spin–orbit coupling mixes them, which can shrink the spread between polarisations.", "The onsets share the error of HSE06's gap. In our tests on 150 semiconductors to which it gave 1 to 4 eV, HSE06 missed the measured gap by 0.3 eV on average, and was up to about 1 eV too narrow in ionic ones.", "The remaining notes are on the crystal's structure and ground state.", "The gap in r²SCAN+rVV10 is typically 20 to 30% too narrow, by our tests."], "values": {"refractive_index_at_long_wavelengths": 2.21, "electronic_permittivity": 4.88, "refractive_index_at_589_nm": 2.39, "refractive_index_at_589_nm_by_polarisation": {"at 12° from a": 2.35, "at 14° from c": 2.41, "along b": 2.42}, "birefringence_at_long_wavelengths": 0.031, "birefringence_at_589_nm": 0.074, "abbe_number": null, "onset_of_direct_absorption_at_1_per_μm_eV": 2.29, "onset_above_band_gap_eV": 0.15, "onset_of_direct_absorption_at_10_per_μm_eV": 3.3, "direct_absorption_at_589_nm_per_μm": 0, "efficiency_of_an_ideal_solar_cell_0.5_μm_thick_by_direct_absorption_percent": 15.7}, "structure": {"cell": {"a": 7.01, "b": 4.387, "c": 7.591, "beta": 91.53}, "sites": [["Cd", "1a", 0, 0, 0], ["Cd", "1a", 0.4551, 0, 0.7277], ["Cd", "1b", -0.0053, 0.5, 0.58], ["P", "1a", 0.1031, 0, 0.6922], ["I", "1a", 0.6107, 0, 0.0746], ["I", "1b", 0.1423, 0.5, 0.2165], ["Cl", "1b", 0.6102, 0.5, 0.5875]], "relaxed_in": "r²SCAN+rVV10", "starting_structure": "a calculated one, made by putting other elements into a structure from the Materials Project or the Crystallography Open Database and relaxing it with the learned potential PET-OMat"}, "ground_state": {"method": "r²SCAN+rVV10", "program": "dft", "energy_above_hull_meV_per_atom": 44, "magnetic_order": "none"}, "notes_on_the_results": {"notes": ["Every transition is moved up by 0.53 eV, which makes the least direct gap 2.14 eV, as in HSE06. That is also its band gap.", "The transition across r²SCAN+rVV10's least direct gap, at Γ, is allowed: its Kane energy 2|p|²/m is 1.44 eV, as a mean over polarisations. Another strong transition lies only 0.14 eV higher, and isn't counted.", "Some polarisation reaches 1 per μm at 2.17 eV, and at 2.80 eV all of them do, a spread of 0.63 eV. The first polarisation lies along b and the last at 16° from a, 90° apart.", "Up to 9 eV, the mean ε₂, smoothed by 0.1 eV, has peaks of 6.0 at 4.8 eV and 6.4 at 6.5 eV.", "The mean index rises by 0.1317 from 656 to 486 nm, for an Abbe number of 10.6, which doesn't count, since the crystal absorbs at or near those wavelengths.", "Sunlight (AM1.5G) offers 11.7 mA/cm² above the band gap of 2.14 eV, of which a film 500 nm thick on a mirror, with no reflection at its front, absorbs 9.3. With only the radiative loss of a perfect absorber with that gap, a film's efficiency would be 15.7%."]}, "run_times": {"this_property": ["HSE06 single point with band energies (7 atoms, 48 k-points, bands at 2 k-points): 35 s on 16 vCPUs (Intel Xeon).", "r²SCAN+rVV10 single point with independent-particle optics (7 atoms, 72 k-points, 36-point k-mesh for the optics, 94 bands, k·p interpolation between the k-points): 82 s on 4 vCPUs (Intel Xeon).", "r²SCAN+rVV10 single point with independent-particle optics (7 atoms, 72 k-points, 1 k-point for the optics, 15 empty bands): 57 s on 4 vCPUs (Intel Xeon).", "Together these used 19 vCPU-minutes."]}}